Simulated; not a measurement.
{"reaction": "[Hf(OH)₂(H₂O)₆]²⁺ + C₆H₈O₇ ⇌ [Hf(C₆H₆O₇)(H₂O)₅]²⁺ + 3 H₂O", "what": "Exchange of hydroxide, oxide or water for C₆H₈O₇, to give Hf(IV) with 1 × citrate, at a net charge of +2", "ligand": {"name": "citrate", "as_a_neutral_molecule": "C₆H₈O₇", "SMILES_without_its_movable_protons,_and_with_its_donors_numbered": "[O-:1]C(CC([O-:4])=[O:5])(CC([O-:6])=[O:7])C([O-:2])=[O:3]"}, "about": "An equilibrium in water at 25 °C and infinite dilution, of the sort that decides what wet etches, cleans and polishes dissolve and keep in solution. A complex here has one central atom, and is given in its lowest form found, with whatever number of bound waters that has. Ions and ligands are crossed to fill series, so many of these species would really precipitate, polymerise or react further, or form too slowly to be seen, and none of that is considered.", "series": ["Exchange of hydroxide, oxide or water for C₆H₈O₇, to give M(IV) with 1 × citrate, at a net charge of +2", "Exchange of hydroxide, oxide or water for L, with a charge of 0, to give Hf(IV) with 1 × L, at a net charge of +2", "Exchange of hydroxide, oxide or water for C₆H₈O₇, to give Hf(IV) with n × citrate, at a net charge of +2", "Exchange of hydroxide, oxide or water for C₆H₈O₇, to give Hf(IV) with 1 × citrate, at a net charge of q"], "method": {"solvent": "There are two models of the water, both inside a continuum. The fuller one gives each solute 12 explicit outer waters, beyond any that are bound to its centre. The other has no outer waters. The continuum has no hydrogen bonds, and hydrates small or highly charged ions too weakly, so without outer waters a reaction that neutralises charge is often too favourable by many powers of ten.", "structures": "The learned potential OrbMol-v2, with a cheap continuum and corrections from DFT, searched the number of bound waters, the donors, the protons' places, the shape and the conformation. The lowest forms were then relaxed in B3LYP-D4 by PySCF, in C-PCM water with SMD's radii, with def2-SVP on H to F, def2-TZVP on heavier atoms (less the main groups' f functions), and diffuse functions on N, chalcogens and halogens. They were ranked by their free energy in ωB97M-V, the main method, less 8 kJ/mol for each bound water, which is our estimate of its gain from outer waters. The lowest was given outer waters, as were any close second and any likely form with one or two more bound waters, which may last only among outer ones. The lowest of those was then taken, by that method and the potential's vibrations, or by DFT's own where those were in doubt. It's used in every method. The model with no outer waters uses the form from which that cluster was begun, which needn't be its own lowest. Except under its clusters, a species is described below as it is with no outer waters.", "outer_waters": "The learned potential searched about 250 arrangements of the outer waters on that form, and B3LYP-D4 relaxed the whole of the likeliest cluster in which the solute keeps its protons and ligands. Its vibrations are from one-sided differences of DFT's forces, less the potential's estimate of their anharmonic error. A solute X has the chemical potential of X(H₂O)₁₂, less that of (H₂O)₁₂ at a twelfth of the liquid's concentration. One minimum so stands for the liquid's many arrangements. Bound waters may come off as it relaxes, which leaves more than 12 outer ones, and those further ones are subtracted at water's own chemical potential. The solute's conformation isn't searched again among the waters, so it may keep an inner hydrogen bond that they would really open. A free ligand, or an ion with only water's ligands, usually has the mean of two or three independent searches. Any CCSD(T) value with outer waters is ωB97M-V's, plus what CCSD(T) changes in the reaction without them, in which each proton is for this counted as H₃O⁺ less H₂O. There is none if a species has another form among the waters.", "free_energies": "All methods share the terms for nuclear motion: a rigid rotor with B3LYP-D4's unscaled harmonic vibrations, from differences of its forces, with Grimme's free-rotor entropy for modes under about 100 cm⁻¹. Small imaginary wavenumbers, which waters' nearly free turns often give, count as real. The terms include the spin's multiplicity and the symmetry number, which for a complex and its clusters is that of its donors on the nearest ideal polyhedron, halved if it's chiral and its ligand isn't. A linear complex has the whole molecule's, if that is larger. Other forms, conformers and orbital degeneracy aren't counted. Solutes are at 1 mol/L, and water is the pure liquid.", "stand_ins": "So it searched again, with a closed-shell element standing in for the centre, for the outer waters of [Hf(OH)₂(H₂O)₆]²⁺, and for the outer waters of [Hf(C₆H₆O₇)(H₂O)₅]²⁺. DFT relaxed both results with the real element, and the second was taken if it was clearly lower or a new form.", "open_forms": "Where one of the free ligand's lowest forms was closed by a hydrogen bond from an acidic OH, its open conformers were searched too, and the lowest was also given outer waters, unless it lay far higher.", "energies": "Final energies are single points by PySCF, in the def2-TZVPD basis with density fitting, in SMD's continuum of water at 25 °C, with SMD18's radii for Br and I and at least 2 Å for each metal. Elements past Kr have def2's scalar-relativistic core potentials, and there is no other relativity, no spin–orbit coupling and no counterpoise correction. The second continuum is C-PCM, with 1.2 times the van der Waals radii (1.32 Å for H, and at least 2.4 Å for metals) and no surface tensions. The values in a vacuum are on the same structures. There most ions with two or more negative charges don't bind their last electrons, which only the basis holds in.", "water": "With outer waters, a water molecule's chemical potential is the step from (H₂O)₁₂ to (H₂O)₁₃, by the means of about 16 searches of each. Without them, it's that of one molecule in the continuum, at 55.34 mol/L.", "properties": "Charges, spins and Wiberg's bond orders are of ωB97M-V's orbitals in SMD, in intrinsic atomic orbitals that are built on the free atoms' Hartree–Fock orbitals. The frontier levels are that calculation's too, where the lowest empty one is often a diffuse state, and the dipole is about the centre of mass.", "tests": "Of 464 species that were searched again with twice the starts, 13 came out over 14 kJ/mol lower with outer waters, which is 2.5 powers of ten in a constant, and 13 as much higher. The largest fall was 25 kJ/mol. Of 925 searches of outer waters on ions that had several, 1 ended over 25 kJ/mol above their middle one, or the lower of two. Such a stray is left out, but wouldn't be noticed in a complex with a ligand, which nearly always has only one. In 189 reactions with no outer waters, ωB97M-V/def2-QZVPPD was 2.9 kJ/mol from the main method on average (4.2% of their free energies' mean size). In 189 reactions with no outer waters, ωB97M-V by Psi4 was 0.9 kJ/mol from the main method on average (1.3% of their free energies' mean size).", "runs": "The runs below include those on rival forms, whose warnings needn't apply to the forms that are used."}, "results": [{"model": "with 12 outer waters", "equation": "[Hf(OH)₂(H₂O)₆]²⁺ + C₆H₈O₇ ⇌ [Hf(C₆H₆O₇)(H₂O)₅]²⁺ + 3 H₂O", "known_error": "We found too few measured constants of this sort to check it. As a rough guide, this is the check of our binding constants. Against 553 binding constants that were measured, or follow from measured constants, ωB97M-V's values with 12 outer waters were 2.5 powers of ten off on average (50% of their mean size), with a mean error of +1.8.", "scatter": "Independent searches of one solute's outer waters scatter by about 6 kJ/mol, which here is a standard deviation of about 1.4 in the value.", "log₁₀ K of exchange": {"ωB97M-V": 11.5, "PBE0-D3(BJ)": 12.3, "r²SCAN-D4": 10.2}, "agreement": "The 3 methods agree in sign, and span 2.1, or 18% of ωB97M-V's value. They share the structures and the model of the water, whose errors aren't in that spread."}, {"model": "with no outer waters", "equation": "[Hf(OH)₂(H₂O)₆]²⁺ + C₆H₈O₇ ⇌ [Hf(C₆H₆O₇)(H₂O)₅]²⁺ + 3 H₂O", "known_error": "We found too few measured constants of this sort to check it. As a rough guide, this is the check of our binding constants. Against 553 binding constants that were measured, or follow from measured constants, ωB97M-V's values with no outer waters were 9.3 powers of ten off on average (185% of their mean size), with a mean error of +9.3.", "log₁₀ K of exchange": {"ωB97M-V": 11.1, "PBE0-D3(BJ)": 11.7, "r²SCAN-D4": 9.8, "LC-ωPBE-D3(BJ)": 13.3}, "agreement": "The 4 methods agree in sign, and span 3.5, or 32% of ωB97M-V's value. They share the structures and the model of the water, whose errors aren't in that spread.", "in_another_continuum": {"ωB97M-V in C-PCM": 7.9}}], "free_energy's_parts_kJ_per_mol": {"ωB97M-V energy in a vacuum": 69.1, "ωB97M-V SMD solvation": -97.2, "B3LYP-D4 nuclear motion, with spin and symmetry": -35.5, "total with no outer waters": -63.6, "ωB97M-V change to the model with outer waters": -2.1, "total with 12 outer waters": -65.7}, "species": [{"species": "[Hf(OH)₂(H₂O)₆]²⁺", "spin": "singlet", "coordination_number": 8, "shape": "dodecahedral", "bonds_to_the_centre": [{"donor": "OH", "B3LYP-D4_lengths_Å": [2.014, 2.015], "ωB97M-V_bond_orders": [0.83, 0.83]}, {"donor": "H₂O", "B3LYP-D4_lengths_Å": [2.299, 2.301, 2.313, 2.314, 2.368, 2.37], "ωB97M-V_bond_orders": [0.34, 0.34, 0.34, 0.34, 0.3, 0.3]}], "ωB97M-V_charges_e": {"Hf": 1.75, "H₂O, on average": 0.2, "OH, on average": -0.47}, "most_positive_proton": {"on": "O", "ωB97M-V_charge_e": 0.444, "B3LYP-D4_bond_length_Å": 0.971}, "ωB97M-V_levels_eV": {"highest filled": -10.858, "lowest empty": 0.367}, "ωB97M-V_dipole_D": 13.22, "ωB97M-V_SMD_solvation_energy_kJ_per_mol": -984.5, "B3LYP-D4_zero_point_energy_kJ_per_mol": 460.3, "symmetry_number": 1.0, "searched": {"relaxations by the learned potential": 264, "constitutions ranked by DFT": 10, "forms that DFT began to relax": 6}, "other_forms": [{"form": "[Hf(OH)₂(H₂O)₅]²⁺", "spin": "singlet", "shape": "pentagonal bipyramidal", "donors": {"H₂O": 5, "OH": 2}, "free_energy_above_it_with_no_outer_waters_kJ_per_mol": {"ωB97M-V": -10.1, "PBE0-D3(BJ)": -17.0, "r²SCAN-D4": -9.5, "LC-ωPBE-D3(BJ)": -16.7}}, {"form": "[Hf(OH)₂(H₂O)₄]²⁺", "spin": "singlet", "shape": "octahedral", "donors": {"OH": 2, "H₂O": 4}, "free_energy_above_it_with_no_outer_waters_kJ_per_mol": {"ωB97M-V": -8.2, "PBE0-D3(BJ)": -18.9, "r²SCAN-D4": -3.6, "LC-ωPBE-D3(BJ)": -21.2}}], "forms_compared_with_outer_waters": {"about": "Each is from its own search, and as DFT left it. Their free energies are by ωB97M-V and the learned potential's vibrations, and are unsure by about 10 kJ/mol. ", "forms": [{"form": "[Hf(OH)₂(H₂O)₆]²⁺", "spin": "singlet", "shape": "dodecahedral", "donors": {"H₂O": 6, "OH": 2}, "free_energy_kJ_per_mol": 0}, {"form": "[Hf(OH)₂(H₂O)₅]²⁺", "spin": "singlet", "shape": "capped trigonal prismatic", "donors": {"H₂O": 5, "OH": 2}, "free_energy_kJ_per_mol": 2}]}, "its_clusters_with_outer_waters": [{"hydrogen_bonds_given_to_the_outer_waters": 8, "hydrogen_bonds_taken_from_them": 2, "ωB97M-V_charge_on_them_e": 0.48, "B3LYP-D4_bonds_to_the_centre_Å": {"OH": [2.056, 2.064], "H₂O": [2.227, 2.276, 2.305, 2.316, 2.347, 2.364]}, "ωB97M-V_chemical_potential_less_that_with_no_outer_waters_kJ_per_mol": -42.9}, {"hydrogen_bonds_given_to_the_outer_waters": 10, "hydrogen_bonds_taken_from_them": 3, "ωB97M-V_charge_on_them_e": 0.54, "B3LYP-D4_bonds_to_the_centre_Å": {"OH": [2.065, 2.069], "H₂O": [2.242, 2.246, 2.3, 2.319, 2.34, 2.371]}, "ωB97M-V_chemical_potential_less_that_with_no_outer_waters_kJ_per_mol": -46.0}]}, {"species": "C₆H₈O₇", "spin": "singlet", "the_ligands'_movable_protons_are_on": {"alcohol O": 1, "carboxyl O (like atom 4)": 2, "carboxyl O (like atom 2)": 1}, "most_positive_proton": {"on": "O", "ωB97M-V_charge_e": 0.437, "B3LYP-D4_bond_length_Å": 0.977}, "ωB97M-V_most_negative_donor's_charge_e": -0.63, "ωB97M-V_levels_eV": {"highest filled": -10.718, "lowest empty": 0.805}, "ωB97M-V_dipole_D": 6.27, "ωB97M-V_SMD_solvation_energy_kJ_per_mol": -93.7, "B3LYP-D4_zero_point_energy_kJ_per_mol": 398.0, "symmetry_number": 1, "searched": {"relaxations by the learned potential": 528, "constitutions ranked by DFT": 5, "forms that DFT began to relax": 12}, "other_forms": [{"form": "C₆H₈O₇", "spin": "singlet", "the_ligands'_movable_protons_are_on": {"alcohol O": 1, "carboxyl O (like atom 4)": 2, "carboxyl O (like atom 2)": 1}, "conformation": "closed by a hydrogen bond from an acidic OH to another of its oxygens", "free_energy_above_it_with_no_outer_waters_kJ_per_mol": {"ωB97M-V": 4.2, "PBE0-D3(BJ)": 1.1, "r²SCAN-D4": 2.1, "LC-ωPBE-D3(BJ)": 2.2}}], "forms_compared_with_outer_waters": {"about": "Each is from its own search, and as DFT left it. Their free energies are by ωB97M-V and the learned potential's vibrations, and are unsure by about 10 kJ/mol. ", "forms": [{"form": "C₆H₈O₇", "spin": "singlet", "the_ligands'_movable_protons_are_on": {"alcohol O": 1, "carboxyl O (like atom 4)": 2, "carboxyl O (like atom 2)": 1}, "free_energy_kJ_per_mol": 0}, {"form": "C₆H₈O₇", "spin": "singlet", "the_ligands'_movable_protons_are_on": {"alcohol O": 1, "carboxyl O (like atom 4)": 2, "carboxyl O (like atom 2)": 1}, "conformation": "closed by a hydrogen bond from an acidic OH to another of its oxygens", "free_energy_kJ_per_mol": 3}]}, "its_clusters_with_outer_waters": [{"hydrogen_bonds_given_to_the_outer_waters": 3, "hydrogen_bonds_taken_from_them": 6, "ωB97M-V_charge_on_them_e": 0.13, "ωB97M-V_chemical_potential_less_that_with_no_outer_waters_kJ_per_mol": -11.0}, {"hydrogen_bonds_given_to_the_outer_waters": 3, "hydrogen_bonds_taken_from_them": 5, "ωB97M-V_charge_on_them_e": 0.15, "ωB97M-V_chemical_potential_less_that_with_no_outer_waters_kJ_per_mol": -15.3}, {"hydrogen_bonds_given_to_the_outer_waters": 3, "hydrogen_bonds_taken_from_them": 6, "ωB97M-V_charge_on_them_e": 0.14, "ωB97M-V_chemical_potential_less_that_with_no_outer_waters_kJ_per_mol": -0.6}]}, {"species": "[Hf(C₆H₆O₇)(H₂O)₅]²⁺", "spin": "singlet", "coordination_number": 8, "shape": "dodecahedral", "bonds_to_the_centre": [{"donor": "carboxyl O (like atom 4) of C₆H₆O₇", "B3LYP-D4_lengths_Å": [2.099], "ωB97M-V_bond_orders": [0.59]}, {"donor": "carboxyl O (like atom 2) of C₆H₆O₇", "B3LYP-D4_lengths_Å": [2.124], "ωB97M-V_bond_orders": [0.54]}, {"donor": "alcohol OH of C₆H₆O₇", "B3LYP-D4_lengths_Å": [2.264], "ωB97M-V_bond_orders": [0.36]}, {"donor": "H₂O", "B3LYP-D4_lengths_Å": [2.207, 2.226, 2.247, 2.257, 2.295], "ωB97M-V_bond_orders": [0.43, 0.41, 0.4, 0.38, 0.35]}], "ωB97M-V_charges_e": {"Hf": 1.8, "C₆H₆O₇": -0.96, "H₂O, on average": 0.23}, "the_ligands'_movable_protons_are_on": {"alcohol O, bound to the centre": 1, "carboxyl O (like atom 4)": 1}, "most_positive_proton": {"on": "O", "ωB97M-V_charge_e": 0.455, "B3LYP-D4_bond_length_Å": 0.971}, "ωB97M-V_levels_eV": {"highest filled": -10.558, "lowest empty": 0.35}, "ωB97M-V_dipole_D": 28.4, "ωB97M-V_SMD_solvation_energy_kJ_per_mol": -1083.0, "B3LYP-D4_zero_point_energy_kJ_per_mol": 670.2, "symmetry_number": 0.5, "searched": {"relaxations by the learned potential": 308, "constitutions ranked by DFT": 32, "forms that DFT began to relax": 9}, "other_forms": [{"form": "[Hf(C₆H₆O₇)(H₂O)₅]²⁺", "spin": "singlet", "shape": "square antiprismatic", "donors": {"alcohol O of C₆H₆O₇": 1, "carboxyl O (like atom 4) of C₆H₆O₇": 1, "carboxyl O (like atom 2) of C₆H₆O₇": 1, "H₂O": 5}, "the_ligands'_movable_protons_are_on": {"carboxyl O (like atom 4)": 2}, "free_energy_above_it_with_no_outer_waters_kJ_per_mol": {"ωB97M-V": -2.7, "PBE0-D3(BJ)": -3.6, "r²SCAN-D4": -5.7, "LC-ωPBE-D3(BJ)": -0.1}}, {"form": "[Hf(C₆H₆O₇)(H₂O)₆]²⁺", "spin": "singlet", "shape": "dodecahedral", "donors": {"alcohol O of C₆H₆O₇": 1, "carboxyl O (like atom 4) of C₆H₆O₇": 1, "H₂O": 6}, "the_ligands'_movable_protons_are_on": {"carboxyl O (like atom 4)": 1, "carboxyl O (like atom 2)": 1}, "free_energy_above_it_with_no_outer_waters_kJ_per_mol": {"ωB97M-V": 31.4, "PBE0-D3(BJ)": 26.8, "r²SCAN-D4": 25.5, "LC-ωPBE-D3(BJ)": 33.8}}], "B3LYP-D4_harmonic_wavenumbers_cm⁻¹": "25 40 50 60 88 92 104 108 127 138 149 159 168 176 188 196 206 211 213 217 230 233 242 258 267 280 283 296 301 309 313 331 342 369 378 393 396 406 440 452 483 522 552 558 584 587 598 606 621 635 675 680 693 720 823 853 861 893 900 944 954 1066 1097 1154 1180 1209 1230 1290 1304 1329 1345 1372 1390 1420 1427 1541 1542 1586 1598 1649 1666 1718 1731 3060 3072 3128 3135 3474 3687 3713 3721 3730 3734 3737 3783 3800 3803 3824 3824", "B3LYP-D4_atoms_Å": "Hf 0.000 0.000 0.000; O 1.982 1.088 -0.109; C 2.437 1.641 1.145; C 1.734 2.987 1.366; C 0.210 2.981 1.219; O -0.378 1.950 0.679; O -0.424 3.968 1.588; C 3.953 1.763 1.108; C 4.653 0.441 0.885; O 4.104 -0.636 0.715; O 5.975 0.574 0.894; C 1.975 0.644 2.231; O 0.997 -0.122 1.872; O 2.487 0.651 3.342; H 2.118 3.708 0.624; H 1.986 3.388 2.358; H 4.324 2.202 2.046; H 4.253 2.451 0.301; O -1.403 -0.882 1.457; O 1.598 -1.554 -0.287; O 0.405 0.495 -2.132; O -2.029 0.623 -0.769; O -0.967 -1.775 -1.086; H 2.116 1.719 -0.839; H 6.401 -0.292 0.738; H -1.119 -1.212 2.325; H -2.286 -1.234 1.256; H 2.506 -1.290 -0.007; H 1.675 -2.033 -1.129; H -0.311 0.477 -2.790; H 1.218 0.199 -2.578; H -2.259 1.566 -0.795; H -2.485 0.174 -1.500; H -1.040 -2.608 -0.590; H -0.621 -2.010 -1.964", "forms_compared_with_outer_waters": {"about": "Each is from its own search, and as DFT left it. Their free energies are by ωB97M-V and the learned potential's vibrations, and are unsure by about 10 kJ/mol. ", "forms": [{"form": "[Hf(C₆H₆O₇)(H₂O)₅]²⁺", "spin": "singlet", "shape": "square antiprismatic", "donors": {"alcohol OH of C₆H₆O₇": 1, "carboxyl O (like atom 4) of C₆H₆O₇": 1, "carboxyl O (like atom 2) of C₆H₆O₇": 1, "H₂O": 5}, "the_ligands'_movable_protons_are_on": {"alcohol O, bound to the centre": 1, "carboxyl O (like atom 4)": 1}, "free_energy_kJ_per_mol": 0}, {"form": "[Hf(C₆H₆O₇)(H₂O)₅]²⁺", "spin": "singlet", "shape": "square antiprismatic", "donors": {"alcohol O of C₆H₆O₇": 1, "carboxyl O (like atom 4) of C₆H₆O₇": 1, "carboxyl O (like atom 2) of C₆H₆O₇": 1, "H₂O": 5}, "the_ligands'_movable_protons_are_on": {"carboxyl O (like atom 4)": 2}, "free_energy_kJ_per_mol": 13}]}, "its_clusters_with_outer_waters": [{"hydrogen_bonds_given_to_the_outer_waters": 10, "hydrogen_bonds_taken_from_them": 3, "ωB97M-V_charge_on_them_e": 0.75, "B3LYP-D4_bonds_to_the_centre_Å": {"carboxyl O (like atom 4) of C₆H₆O₇": [2.143], "carboxyl O (like atom 2) of C₆H₆O₇": [2.16], "alcohol OH of C₆H₆O₇": [2.239], "H₂O": [2.198, 2.206, 2.209, 2.238, 2.298]}, "ωB97M-V_chemical_potential_less_that_with_no_outer_waters_kJ_per_mol": -82.6}], "the_first_cluster's_B3LYP-D4_atoms_Å": "Hf 0.000 0.000 0.000; O 1.956 1.059 -0.254; C 2.495 1.683 0.923; C 1.850 3.073 1.091; C 0.340 3.110 0.878; O -0.296 2.011 0.678; O -0.247 4.204 0.896; C 4.012 1.786 0.789; C 4.688 0.493 0.391; O 4.162 -0.619 0.475; O 5.906 0.678 -0.055; C 2.081 0.775 2.103; O 1.084 0.007 1.868; O 2.668 0.835 3.188; H 2.299 3.769 0.366; H 2.068 3.476 2.091; H 4.451 2.120 1.742; H 4.271 2.549 0.041; O -1.458 -0.488 1.570; O 1.600 -1.649 -0.048; O 0.434 0.060 -2.165; O -1.868 0.764 -0.889; O -0.955 -1.896 -0.710; H 2.171 1.582 -1.096; H 6.362 -0.180 -0.370; H -1.149 -1.060 2.329; H -2.339 -0.858 1.272; H 2.505 -1.317 0.143; H 1.667 -2.206 -0.839; H -0.308 -0.207 -2.769; H 1.240 -0.421 -2.497; H -2.187 1.695 -0.735; H -2.590 0.213 -1.289; H -1.165 -2.582 -0.020; H -0.554 -2.369 -1.484; O -1.607 -3.629 1.231; H -1.348 -4.560 1.154; H -1.186 -3.295 2.054; O -2.621 3.344 -0.551; H -1.902 3.707 0.012; H -3.434 3.479 -0.041; O 2.403 -1.472 -3.172; H 3.209 -1.765 -2.676; H 2.702 -1.259 -4.069; O -3.635 -0.895 -2.027; H -2.990 -1.051 -2.759; H -4.422 -0.509 -2.441; O 1.666 -1.390 4.633; H 2.378 -2.049 4.633; H 2.041 -0.610 4.163; O -3.711 -1.684 0.738; H -3.725 -1.520 -0.228; H -3.294 -2.560 0.837; O 2.502 2.387 -2.407; H 1.985 1.980 -3.121; H 3.429 2.278 -2.675; O 7.121 -1.379 -1.076; H 7.564 -1.969 -0.446; H 6.366 -1.899 -1.433; O 4.566 -2.334 -1.703; H 4.423 -3.268 -1.482; H 4.426 -1.846 -0.862; O -0.668 -2.198 3.462; H 0.205 -1.943 3.863; H -1.281 -2.281 4.209; O -1.494 -1.036 -3.750; H -1.547 -0.824 -4.695; H -1.018 -1.896 -3.687; O 0.152 -3.042 -2.908; H 0.253 -3.997 -3.035; H 1.037 -2.635 -3.069"}], "run_times": ["a search by a learned potential (OrbMol-v2, with a cheap continuum), with single points by B3LYP-D4 in C-PCM water in PySCF, 2 runs (3 to 23 atoms): 18 to 233 s each on 8 vCPUs (AMD EPYC).", "relaxation of the likeliest forms by B3LYP-D4 in C-PCM water, in PySCF, 3 runs (21 to 23 atoms): 449 to 755 s each on 8 vCPUs (AMD EPYC).", "a search by a learned potential (OrbMol-v2, with a cheap continuum), with single points and forces by B3LYP-D4 in C-PCM water in PySCF (26 atoms): 287 s on 8 vCPUs (AMD EPYC).", "relaxation of the likeliest forms by B3LYP-D4 in C-PCM water, in PySCF (3 atoms): 17 s on 4 vCPUs (AMD EPYC).", "vibrations by B3LYP-D4 in C-PCM water, in PySCF (3 atoms): 5 s on 4 vCPUs (AMD EPYC).", "def2-TZVPD single points in PySCF, in four functionals in SMD water, and in ωB97M-V also in C-PCM and a vacuum, 12 runs (3 to 23 atoms): 11 to 1,113 s each on 4 vCPUs (AMD EPYC, Intel Xeon).", "vibrations by B3LYP-D4 in C-PCM water, in PySCF, 5 runs (17 to 23 atoms): 295 to 605 s each on 16 vCPUs (AMD EPYC, Intel Xeon).", "a search of outer waters by a learned potential (OrbMol-v2, with a cheap continuum), 12 runs (56 to 71 atoms): 713 to 2,348 s each on 32 vCPUs (AMD EPYC, Intel Xeon).", "relaxation with outer waters by B3LYP-D4 in C-PCM water, in PySCF, 14 runs (56 to 59 atoms): 641 to 1,274 s each on 16 vCPUs (AMD EPYC, Intel Xeon).", "a search of outer waters by a learned potential (OrbMol-v2, with a cheap continuum), with a closed-shell stand-in for the centre, 6 runs (56 to 71 atoms): 1,150 to 2,872 s each on 32 vCPUs (AMD EPYC, Intel Xeon).", "def2-TZVPD single points in PySCF, in three functionals in SMD water, 2 runs (56 atoms): 1,453 to 1,495 s each on 16 vCPUs (AMD EPYC, Intel Xeon).", "def2-TZVPD single points in PySCF, in three functionals in SMD water, 8 runs (57 to 59 atoms): 830 to 1,282 s each on 32 vCPUs (AMD EPYC, Intel Xeon).", "vibrations with outer waters by B3LYP-D4 in C-PCM water, in PySCF, 20 runs (57 to 71 atoms): 1,590 to 5,644 s each on 32 vCPUs (AMD EPYC, Intel Xeon).", "a search by a learned potential (OrbMol-v2, with a cheap continuum), with single points by B3LYP-D4 in C-PCM water in PySCF (21 atoms): 308 s on 16 vCPUs (AMD EPYC).", "a search by a learned potential (OrbMol-v2, with a cheap continuum), with single points and forces by B3LYP-D4 in C-PCM water in PySCF, 2 runs (21 to 41 atoms): 368 to 1,929 s each on 16 vCPUs (AMD EPYC, Intel Xeon).", "relaxation of the likeliest forms by B3LYP-D4 in C-PCM water, in PySCF (41 atoms): 2,495 s on 16 vCPUs (AMD EPYC).", "def2-TZVPD single points in PySCF, in four functionals in SMD water, and in ωB97M-V also in C-PCM and a vacuum, 4 runs (35 to 38 atoms): 963 to 1,259 s each on 16 vCPUs (AMD EPYC).", "vibrations by B3LYP-D4 in C-PCM water, in PySCF, 4 runs (35 to 38 atoms): 1,225 to 1,913 s each on 32 vCPUs (AMD EPYC, Intel Xeon).", "relaxation with outer waters by B3LYP-D4 in C-PCM water, in PySCF, 4 runs (71 atoms): 1,334 to 2,434 s each on 32 vCPUs (AMD EPYC, Intel Xeon).", "def2-TZVPD single points in PySCF, in three functionals in SMD water, 2 runs (71 atoms): 1,410 to 1,451 s each on 60 vCPUs (Intel Xeon)."]}